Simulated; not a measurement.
{"material": "In₀.₁₂₅Al₀.₃₁₂₅Ga₀.₅₆₂₅N/In₀.₃₇₅Al₀.₆₂₅N on ZnO(0001)", "family": "junctions of wurtzite nitrides and oxides", "design": {"substrate": "ZnO", "face": "0001", "first": "In0.125Al0.3125Ga0.5625N", "second": "In0.375Al0.625N"}, "junction": "In₀.₁₂₅Al₀.₃₁₂₅Ga₀.₅₆₂₅N/In₀.₃₇₅Al₀.₆₂₅N on ZnO(0001)", "substrate": "ZnO", "face": "0001", "method": "VASP 6.6.1, with our DFT code for larger cells. Each layer is strained to the substrate's lattice and relaxed in r²SCAN+rVV10. Its band edges are HSE06's, plus the shift that spin–orbit coupling gives the valence edge in r²SCAN. A superlattice of the two, relaxed in r²SCAN, lines them up. An alloy's conduction edge is the centre of its lowest unfolded valley. For the second layer, our DFT code then relaxed the small cell and several random ones of 256 atoms in r²SCAN+rVV10, under the same strain, and calculated their levels in HSE06. The random cells' mean edges take the place of the small cell's. They are lined up with that cell by the mean potential at their atoms. The two programs' energies are matched at the small cell's highest filled and lowest empty levels, and our DFT code's unfolded weights are scaled to match VASP's in the small cell. The superlattice, the spin–orbit shift and the structures that are shown are the small cell's.", "check_against_measurements": {"summary": "Against ten measured wurtzite junctions, all with GaN or ZnO as one side, changes in the barrier for holes were worse than predicting none. That comes from ScAlN on GaN, which missed a second-hand value (Jin et al., 2020, as quoted by Lonergan et al., 2026) by 0.79 eV. Our DFT code gives the same barrier within 0.01, and the cause is unchecked. Scandium was left out of these rules after that was seen. The other nine missed by 0.07 on average, where their measured barriers average only 0.11 and none is over 0.25, so they miss the bar too. Of four barriers for electrons, two came out at about half the measured value, and one at over twice it. Larger barriers are unchecked, and the gaps weren't scored.", "properties": {"barrier for electrons": {"bar": "missed, with only four measured junctions against the six needed, which were 0.18 eV off on barriers that average 0.33", "least_change_taken_as_resolved": "0.35 eV"}, "barrier for holes": {"bar": "missed, with an error in a change of 0.25 eV, or 0.09 without one junction with scandium, where predicting no change has 0.17 and the bar is half of that", "least_change_taken_as_resolved": "0.35 eV"}}, "failed": {"barrier for holes, counting one junction with scandium, which was then left out of the family": "an error in a change of 0.25 eV, against a bar of 0.09 and 0.17 for predicting no change"}}, "limits": "The atoms are at rest and the interfaces abrupt. Each layer is taken as coherent and uniform, whether or not it could be grown so. This method's gaps are mostly too small, by up to about 0.3 eV in cubic III–V compounds, 0.5 in cubic II–VI ones and 0.9 in ZnO, so it can close a narrow gap that is really open. On this polar face the layers' polarisation gives them fields. The barriers are the steps at the interfaces, without those. In the second layer, the small cell lines indium up in a chain, which tends to lift and split its top valence levels. That is why the edges are from larger cells. The splitting and the structures that are shown, the superlattice's too, have the chain, and aren't the random alloy's. The random cells' standard errors are only from the scatter between them, and their edges aren't known to have converged with their size. In the second layer, the highest level of some random cells is a tail state with little of Γ's weight, and their band itself lies lower. The alloy of the first layer has only its small cell. An alloy's small cell can split its top valence bands without any strain, which lifts its valence edge. The small cell also mixes the valleys, so the conduction edge can lie 0.3 eV or more above the cell's lowest level, and is then uncertain by about 0.1. The line-up is the mean over two cuts of the alloy's cell, of which the first is shown. The check against measurements was made without the larger cells, so it doesn't test that step.", "definition": "A barrier is the step in energy that a carrier meets in passing from the first layer into the second, as the mean of the superlattice's two interfaces. For electrons it is the second layer's conduction edge less the first's, and for holes the first layer's valence edge less the second's.", "barriers_eV": {"HSE06": {"electrons": -0.39, "holes": 0.094}, "HSE06 with spin–orbit coupling": {"electrons": -0.39, "holes": 0.095}}, "alignment_as_calculated": "of type II, with electrons in the second layer and holes in the first, whose edges lie 2.80 eV apart, though its smaller barrier is near enough to zero for the method's error to change the type", "fields_along_0001_in_the_superlattices_layers_MV_per_cm": [0.1, -2.7], "first_layer": {"material": "In0.125Al0.3125Ga0.5625N", "cell": "one special quasirandom structure of 32 atoms", "unstrained_a_by_Vegards_law_A": 3.202, "mean_strain_in_plane_percent": 0.81, "strain_along_growth_axis_percent": -0.26, "mean_tensile_stress_in_plane_GPa": 3.4, "mean_bond_lengths_A": {"Al–N": 1.919, "Ga–N": 1.962, "In–N": 2.104}, "band_gap_eV": {"HSE06": 3.185, "HSE06 with spin–orbit coupling": 3.187}, "HSE06_valleys_above_conduction_edge_eV": {"Γ": [0.0], "U": [2.07, 2.12, 2.12], "M": [2.89, 2.89, 2.89], "K": [2.98]}, "r2SCAN_splitting_of_top_two_valence_bands_by_strain_and_the_cells_low_symmetry_eV": 0.102, "structure_before_relaxing": {"cell_A": [[6.456, 0.0, 0.0], [-3.228, 5.591, 0.0], [0.0, 0.0, 10.314]], "symbols": ["In", "N", "Al", "N", "Ga", "N", "Ga", "N", "Al", "N", "Al", "N", "Ga", "N", "Ga", "N", "Ga", "N", "Al", "N", "Ga", "N", "In", "N", "Ga", "N", "Ga", "N", "Ga", "N", "Al", "N"], "positions_A": [[0.0, 1.864, 1.289], [0.0, 1.864, 3.223], [1.614, 0.932, 3.868], [1.614, 0.932, 0.645], [0.0, 1.864, 6.446], [0.0, 1.864, 8.38], [1.614, 0.932, 9.025], [1.614, 0.932, 5.802], [-1.614, 4.659, 1.289], [-1.614, 4.659, 3.223], [0.0, 3.727, 3.868], [0.0, 3.727, 0.645], [-1.614, 4.659, 6.446], [-1.614, 4.659, 8.38], [0.0, 3.727, 9.025], [0.0, 3.727, 5.802], [3.228, 1.864, 1.289], [3.228, 1.864, 3.223], [4.842, 0.932, 3.868], [4.842, 0.932, 0.645], [3.228, 1.864, 6.446], [3.228, 1.864, 8.38], [4.842, 0.932, 9.025], [4.842, 0.932, 5.802], [1.614, 4.659, 1.289], [1.614, 4.659, 3.223], [3.228, 3.727, 3.868], [3.228, 3.727, 0.645], [1.614, 4.659, 6.446], [1.614, 4.659, 8.38], [3.228, 3.727, 9.025], [3.228, 3.727, 5.802]]}, "structure_after_relaxing": {"cell_A": [[6.456, 0.0, 0.0], [-3.228, 5.591, 0.0], [0.0, 0.0, 10.337]], "symbols": ["In", "N", "Al", "N", "Ga", "N", "Ga", "N", "Al", "N", "Al", "N", "Ga", "N", "Ga", "N", "Ga", "N", "Al", "N", "Ga", "N", "In", "N", "Ga", "N", "Ga", "N", "Ga", "N", "Al", "N"], "positions_A": [[0.031, 1.882, 1.34], [-0.001, 1.863, 3.475], [1.619, 0.912, 3.894], [1.713, 0.84, 0.62], [0.017, 1.874, 6.386], [0.104, 1.924, 8.345], [1.633, 0.931, 9.0], [1.623, 0.909, 5.782], [-1.603, 4.665, 1.271], [-1.577, 4.681, 3.203], [-0.015, 3.742, 3.894], [-0.03, 3.859, 0.62], [-1.62, 4.656, 6.448], [-1.658, 4.634, 8.41], [0.009, 3.744, 9.0], [-0.015, 3.747, 5.782], [3.213, 1.864, 1.327], [3.214, 1.823, 3.301], [4.827, 0.923, 3.903], [4.752, 0.88, 0.773], [3.207, 1.877, 6.412], [3.132, 1.972, 8.356], [4.832, 0.926, 9.0], [4.829, 0.924, 5.813], [1.607, 4.646, 1.327], [1.572, 4.668, 3.301], [3.237, 3.732, 3.848], [3.262, 3.747, 0.642], [1.615, 4.634, 6.412], [1.66, 4.522, 8.356], [3.22, 3.723, 9.032], [3.239, 3.733, 5.79]]}}, "second_layer": {"material": "In0.375Al0.625N", "cell": "one special quasirandom structure of 32 atoms, and 12 random cells of 256 for its edges", "unstrained_a_by_Vegards_law_A": 3.267, "mean_strain_in_plane_percent": -1.19, "strain_along_growth_axis_percent": 1.2, "mean_tensile_stress_in_plane_GPa": -3.9, "mean_bond_lengths_A": {"Al–N": 1.914, "In–N": 2.109}, "band_gap_eV": {"HSE06": 2.889, "HSE06 with spin–orbit coupling": 2.892}, "standard_errors_of_the_random_cells_mean_eV": {"valence_edge": 0.025, "conduction_edge": 0.006, "gap": 0.029}, "small_cells_HSE06_valleys_above_its_own_conduction_edge_eV": {"Γ": [0.0], "U": [2.19, 2.17, 2.18], "K": [2.74], "M": [3.01, 3.0, 3.11]}, "small_cells_r2SCAN_splitting_of_top_two_valence_bands_by_strain_and_its_low_symmetry_eV": 0.026, "small_cells_own_highest_level_above_the_valence_edge_eV": 0.113, "structure_before_relaxing": {"cell_A": [[6.456, 0.0, 0.0], [-3.228, 5.591, 0.0], [0.0, 0.0, 10.574]], "symbols": ["In", "N", "Al", "N", "Al", "N", "In", "N", "Al", "N", "In", "N", "Al", "N", "Al", "N", "Al", "N", "Al", "N", "Al", "N", "In", "N", "Al", "N", "Al", "N", "In", "N", "In", "N"], "positions_A": [[0.0, 1.864, 1.322], [0.0, 1.864, 3.304], [1.614, 0.932, 3.965], [1.614, 0.932, 0.661], [0.0, 1.864, 6.609], [0.0, 1.864, 8.591], [1.614, 0.932, 9.252], [1.614, 0.932, 5.948], [-1.614, 4.659, 1.322], [-1.614, 4.659, 3.304], [0.0, 3.727, 3.965], [0.0, 3.727, 0.661], [-1.614, 4.659, 6.609], [-1.614, 4.659, 8.591], [0.0, 3.727, 9.252], [0.0, 3.727, 5.948], [3.228, 1.864, 1.322], [3.228, 1.864, 3.304], [4.842, 0.932, 3.965], [4.842, 0.932, 0.661], [3.228, 1.864, 6.609], [3.228, 1.864, 8.591], [4.842, 0.932, 9.252], [4.842, 0.932, 5.948], [1.614, 4.659, 1.322], [1.614, 4.659, 3.304], [3.228, 3.727, 3.965], [3.228, 3.727, 0.661], [1.614, 4.659, 6.609], [1.614, 4.659, 8.591], [3.228, 3.727, 9.252], [3.228, 3.727, 5.948]]}, "structure_after_relaxing": {"cell_A": [[6.456, 0.0, 0.0], [-3.228, 5.591, 0.0], [0.0, 0.0, 10.624]], "symbols": ["In", "N", "Al", "N", "Al", "N", "In", "N", "Al", "N", "In", "N", "Al", "N", "Al", "N", "Al", "N", "Al", "N", "Al", "N", "In", "N", "Al", "N", "Al", "N", "In", "N", "In", "N"], "positions_A": [[0.009, 1.874, 1.38], [0.013, 1.71, 3.485], [1.61, 0.905, 4.025], [1.759, 0.868, 0.772], [-0.014, 1.864, 6.58], [-0.011, 2.01, 8.507], [1.638, 0.934, 9.243], [1.613, 0.908, 5.959], [-1.61, 4.678, 1.377], [-1.727, 4.748, 3.264], [-0.014, 3.747, 3.997], [-0.026, 3.874, 0.621], [-1.614, 4.633, 6.585], [-1.511, 4.576, 8.482], [-0.032, 3.736, 9.261], [-0.114, 3.657, 6.081], [3.214, 1.845, 1.476], [3.216, 1.85, 3.393], [4.847, 0.927, 3.986], [4.69, 0.876, 0.834], [3.248, 1.876, 6.461], [3.229, 1.895, 8.316], [4.805, 0.971, 9.322], [4.855, 1.051, 5.882], [1.589, 4.669, 1.376], [1.728, 4.732, 3.289], [3.247, 3.743, 3.916], [3.225, 3.708, 0.918], [1.653, 4.649, 6.627], [1.502, 4.58, 8.731], [3.26, 3.692, 9.383], [3.369, 3.673, 5.823]]}}, "superlattice_before_relaxing": {"cell_A": [[6.456, 0.0, 0.0], [-3.228, 5.591, 0.0], [0.0, 0.0, 31.441]], "symbols": ["In", "N", "Al", "N", "Ga", "N", "Ga", "N", "Al", "N", "Al", "N", "Ga", "N", "Ga", "N", "Ga", "N", "Al", "N", "Ga", "N", "In", "N", "Ga", "N", "Ga", "N", "Ga", "N", "Al", "N", "In", "N", "Al", "N", "Al", "N", "Al", "N", "Ga", "N", "Al", "N", "Ga", "N", "Ga", "N", "In", "N", "Al", "N", "Al", "N", "In", "N", "Al", "N", "In", "N", "Al", "N", "Al", "N", "Al", "N", "Al", "N", "Al", "N", "In", "N", "Al", "N", "Al", "N", "In", "N", "In", "N", "In", "N", "Al", "N", "Al", "N", "In", "N", "Al", "N", "Al", "N", "Al", "N", "Al", "N"], "positions_A": [[0.031, 1.882, 1.34], [-0.001, 1.863, 3.475], [1.619, 0.912, 3.894], [1.713, 0.84, 0.62], [0.017, 1.874, 6.386], [0.104, 1.924, 8.345], [1.633, 0.931, 9.0], [1.623, 0.909, 5.782], [-1.603, 4.665, 1.271], [-1.577, 4.681, 3.203], [-0.015, 3.742, 3.894], [-0.03, 3.859, 0.62], [-1.62, 4.656, 6.448], [-1.658, 4.634, 8.41], [0.009, 3.744, 9.0], [-0.015, 3.747, 5.782], [3.213, 1.864, 1.327], [3.214, 1.823, 3.301], [4.827, 0.923, 3.903], [4.752, 0.88, 0.773], [3.207, 1.877, 6.412], [3.132, 1.972, 8.356], [4.832, 0.926, 9.0], [4.829, 0.924, 5.813], [1.607, 4.646, 1.327], [1.572, 4.668, 3.301], [3.237, 3.732, 3.848], [3.262, 3.747, 0.642], [1.615, 4.634, 6.412], [1.66, 4.522, 8.356], [3.22, 3.723, 9.032], [3.239, 3.733, 5.79], [0.031, 1.882, 11.678], [-0.001, 1.863, 13.812], [1.619, 0.912, 14.231], [1.713, 0.84, 10.957], [-1.603, 4.665, 11.608], [-1.577, 4.681, 13.54], [-0.015, 3.742, 14.231], [-0.03, 3.859, 10.957], [3.213, 1.864, 11.665], [3.214, 1.823, 13.638], [4.827, 0.923, 14.241], [4.752, 0.88, 11.111], [1.607, 4.646, 11.665], [1.572, 4.668, 13.638], [3.237, 3.732, 14.186], [3.262, 3.747, 10.979], [0.009, 1.874, 16.886], [0.013, 1.71, 18.991], [1.61, 0.905, 19.531], [1.759, 0.868, 16.277], [-0.014, 1.864, 22.086], [-0.011, 2.01, 24.013], [1.638, 0.934, 24.749], [1.613, 0.908, 21.465], [-1.61, 4.678, 16.883], [-1.727, 4.748, 18.77], [-0.014, 3.747, 19.503], [-0.026, 3.874, 16.127], [-1.614, 4.633, 22.091], [-1.511, 4.576, 23.988], [-0.032, 3.736, 24.767], [-0.114, 3.657, 21.587], [3.214, 1.845, 16.982], [3.216, 1.85, 18.899], [4.847, 0.927, 19.492], [4.69, 0.876, 16.34], [3.248, 1.876, 21.967], [3.229, 1.895, 23.822], [4.805, 0.971, 24.828], [4.855, 1.051, 21.388], [1.589, 4.669, 16.882], [1.728, 4.732, 18.795], [3.247, 3.743, 19.422], [3.225, 3.708, 16.424], [1.653, 4.649, 22.133], [1.502, 4.58, 24.237], [3.26, 3.692, 24.888], [3.369, 3.673, 21.329], [0.009, 1.874, 27.51], [0.013, 1.71, 29.615], [1.61, 0.905, 30.155], [1.759, 0.868, 26.901], [-1.61, 4.678, 27.507], [-1.727, 4.748, 29.393], [-0.014, 3.747, 30.127], [-0.026, 3.874, 26.751], [3.214, 1.845, 27.606], [3.216, 1.85, 29.523], [4.847, 0.927, 30.116], [4.69, 0.876, 26.964], [1.589, 4.669, 27.505], [1.728, 4.732, 29.419], [3.247, 3.743, 30.045], [3.225, 3.708, 27.048]]}, "superlattice_after_relaxing": {"cell_A": [[6.456, 0.0, 0.0], [-3.228, 5.591, 0.0], [0.0, 0.0, 31.441]], "symbols": ["In", "N", "Al", "N", "Ga", "N", "Ga", "N", "Al", "N", "Al", "N", "Ga", "N", "Ga", "N", "Ga", "N", "Al", "N", "Ga", "N", "In", "N", "Ga", "N", "Ga", "N", "Ga", "N", "Al", "N", "In", "N", "Al", "N", "Al", "N", "Al", "N", "Ga", "N", "Al", "N", "Ga", "N", "Ga", "N", "In", "N", "Al", "N", "Al", "N", "In", "N", "Al", "N", "In", "N", "Al", "N", "Al", "N", "Al", "N", "Al", "N", "Al", "N", "In", "N", "Al", "N", "Al", "N", "In", "N", "In", "N", "In", "N", "Al", "N", "Al", "N", "In", "N", "Al", "N", "Al", "N", "Al", "N", "Al", "N"], "positions_A": [[-0.015, 1.781, 1.312], [-0.013, 1.848, 3.462], [1.614, 0.916, 3.905], [1.71, 0.791, 0.58], [0.017, 1.878, 6.413], [0.105, 1.929, 8.378], [1.63, 0.935, 9.049], [1.624, 0.918, 5.799], [-1.63, 4.652, 1.327], [-1.604, 4.687, 3.243], [-0.019, 3.74, 3.876], [-0.046, 3.821, 0.835], [-1.619, 4.657, 6.464], [-1.655, 4.639, 8.44], [0.009, 3.747, 9.049], [-0.014, 3.745, 5.782], [3.218, 1.828, 1.266], [3.221, 1.811, 3.27], [4.824, 0.925, 3.935], [4.716, 0.829, 0.549], [3.205, 1.877, 6.454], [3.135, 1.972, 8.403], [4.84, 0.93, 9.057], [4.826, 0.928, 5.842], [1.614, 4.649, 1.335], [1.581, 4.687, 3.31], [3.226, 3.722, 3.868], [3.256, 3.734, 0.613], [1.61, 4.634, 6.441], [1.658, 4.528, 8.393], [3.222, 3.729, 9.07], [3.233, 3.728, 5.816], [0.036, 1.894, 11.776], [0.006, 1.877, 13.93], [1.655, 0.915, 14.304], [1.709, 0.848, 11.018], [-1.603, 4.67, 11.673], [-1.577, 4.682, 13.616], [-0.002, 3.779, 14.334], [-0.027, 3.863, 11.016], [3.216, 1.88, 11.712], [3.22, 1.846, 13.683], [4.805, 0.922, 14.302], [4.763, 0.89, 11.174], [1.616, 4.65, 11.724], [1.587, 4.669, 13.702], [3.239, 3.733, 14.304], [3.268, 3.758, 11.021], [0.013, 1.849, 16.796], [0.023, 1.719, 18.921], [1.62, 0.921, 19.469], [1.773, 0.858, 16.175], [-0.006, 1.875, 22.039], [-0.006, 2.014, 23.979], [1.635, 0.937, 24.737], [1.621, 0.92, 21.417], [-1.611, 4.695, 16.844], [-1.729, 4.76, 18.729], [0.001, 3.757, 19.426], [0.005, 3.901, 16.23], [-1.605, 4.643, 22.042], [-1.505, 4.585, 23.953], [-0.031, 3.738, 24.735], [-0.108, 3.666, 21.529], [3.233, 1.846, 16.865], [3.234, 1.863, 18.813], [4.861, 0.945, 19.442], [4.7, 0.864, 16.184], [3.252, 1.881, 21.935], [3.229, 1.891, 23.799], [4.812, 0.976, 24.806], [4.859, 1.064, 21.346], [1.629, 4.694, 16.848], [1.757, 4.752, 18.757], [3.26, 3.748, 19.381], [3.239, 3.728, 16.29], [1.654, 4.66, 22.088], [1.501, 4.587, 24.206], [3.263, 3.699, 24.848], [3.373, 3.676, 21.296], [-0.006, 1.877, 27.537], [-0.011, 1.706, 29.674], [1.621, 0.885, 30.126], [1.742, 0.865, 26.91], [-1.624, 4.664, 27.498], [-1.747, 4.717, 29.399], [-0.017, 3.763, 30.166], [-0.037, 3.865, 26.737], [3.208, 1.85, 27.588], [3.207, 1.856, 29.512], [4.804, 0.885, 30.102], [4.685, 0.875, 26.956], [1.582, 4.659, 27.478], [1.714, 4.707, 29.393], [3.215, 3.736, 30.078], [3.216, 3.704, 27.016]]}, "run_times": ["r²SCAN+rVV10 relaxation of the 32-atom cell in our DFT code (32 atoms): 10 s on 16 vCPUs (AMD EPYC).", "HSE06 levels of the 32-atom cell in our DFT code (32 atoms): 32 s on 16 vCPUs (Intel Xeon).", "r²SCAN+rVV10 relaxation of a random cell of 256 atoms in our DFT code, 12 runs (256 atoms): 114 to 511 s each on 32 vCPUs (AMD EPYC, Intel Xeon).", "HSE06 levels of a random cell of 256 atoms in our DFT code, 6 runs (256 atoms): 87 to 468 s each on 32 vCPUs (AMD EPYC, Intel Xeon).", "HSE06 levels of a random cell of 256 atoms in our DFT code, 6 runs (256 atoms): 12 to 25 s each on one H100."]}